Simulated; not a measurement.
{"material": "SrTiO₃/Ba₀.₅Sr₀.₅TiO₃ on KTaO₃(001)", "family": "junctions of perovskite oxides", "design": {"substrate": "KTaO3", "face": "001", "first": "SrTiO3", "second": "Ba0.5Sr0.5TiO3"}, "junction": "SrTiO₃/Ba₀.₅Sr₀.₅TiO₃ on KTaO₃(001)", "structure": "perovskite", "substrate": "KTaO₃", "face": "(001)", "method": {"program": "dft", "version": "0.2.0 for most permittivities and relaxations of superlattices", "settings": "PAW at 520 eV. Each layer is relaxed in r²SCAN as a strained bulk crystal. Its band edges are those of a dielectric-dependent hybrid, which is PBE0 with its share of exact exchange set once to the inverse of the layer's electronic permittivity in r²SCAN. r²SCAN adds the shifts from a finer k-mesh and from spin–orbit coupling. The potentials at the atoms of an r²SCAN superlattice line up the two layers, whose middles are held while the interfaces relax, and the barriers are the mean of its two interfaces'."}, "check_against_measurements": {"summary": "The barrier for holes was compared with five measured junctions (Schafranek et al., 2011; Treske et al., 2015; Baniecki et al., 2017; Kim et al., 2019; Hoffmann et al., 2026), which are too few for a verdict. Two of the five are photoemission values that their authors think 0.3 and 0.4 eV too small, and two more junctions were left out since laboratories disagree. Its mean error was 0.58 eV in a value, more than the measured values' mean size of 0.34 eV, and 0.43 eV in a change between two junctions, which beats predicting no change (0.73 eV) only through one of the five. Two barriers calculated as 1.1 eV were measured as 0.16 and 0.30 eV, and one calculated as −0.54 eV as 0.15 eV. HSE06, which hadn't been chosen beforehand, did better on the same five, with 0.37 eV in a value and 0.16 eV in a change. The barrier for electrons did worse than predicting no change, with a mean error of 1.2 eV on six junctions, whose values were derived from valence offsets and gaps, or from tunnelling fits that their authors call underestimates (Kim et al., 2017 and 2019; Cho et al., 2021). Alloys and the gaps are unchecked.", "properties": {"barrier for holes": {"bar": "missed, with too few cases, an error in a change of 0.43 eV, against a bar of 0.35 and 0.73 for predicting no change, and an error in a value of 0.58 eV, against a bar of 0.17", "least_change_taken_as_resolved": "0.75 eV"}}, "failed": {"barrier for electrons": "an error in a change of 0.83 eV, against a bar of 0.13 and 0.27 for predicting no change"}}, "warnings": "An alloy is one small ordered cell, the interfaces are undoped, and the atoms don't vibrate. Whether a layer could be grown, or would relax its strain, separate or take another structure, is untested. Each bulk layer keeps a centre of inversion, so a ferroelectric is calculated unpolarised. The superlattice's free planes can polarise. In five junctions with a titanate, barring their moves in the plane changed the r²SCAN line-up by up to 0.05 eV. Relaxed in the DFT code's r²SCAN, eleven alloys' lattice constants lay from 0.1% below to 0.8% above the interpolated ones, so an alloy's strains can be out by that much. Two B cations in equal amounts are in rock-salt order, whose gap may be far from a random alloy's. The layers share an AO plane at one interface and a BO₂ plane at the other, and the barriers are the mean of the two. Those planes leave no charge even where the cations' valences differ, so any electron gas is left out.", "definitions": "The barrier for electrons is the second layer's conduction edge less the first's, and that for holes is the first's valence edge less the second's. Of the four methods, the last is the result, and the only one that the check against measurements speaks of. The substrate only sets the lattice in the plane. Strain is positive under tension, against a lattice that in an alloy is interpolated linearly between calculated ones.", "barriers_from_the_first_layer_into_the_second_eV": {"r²SCAN": {"electrons": -0.118, "holes": 0.042}, "HSE06": {"electrons": -0.146, "holes": 0.051}, "dielectric-dependent hybrid": {"electrons": -0.157, "holes": 0.014}, "that hybrid with spin–orbit coupling": {"electrons": -0.159, "holes": 0.011}}, "calculated_alignment": "between straddling and staggered, as one barrier is under 0.1 eV", "layers": [{"material": "SrTiO₃", "is_an_ordered_model_of_an_alloy": false, "strains_along_the_cell_vectors_in_the_plane_percent": [2.15, 2.15], "principal_strains_in_the_plane_percent": [2.15, 2.15], "strain_along_the_growth_percent": -1.34, "mean_bonds_A": {"Ti–O": 1.976}, "mean_B_O_B_angles_degrees": {"in the plane": 174.3, "across the plane": 171.3}, "electronic_permittivity_r2scan": 5.69, "share_of_exact_exchange": 0.176, "orbitals_of_the_edges_r2scan": {"valence": {"O 2p": 0.998}, "conduction": {"O 2p": 0.008, "Ti 3d": 0.992}}, "gap_eV": {"r²SCAN": 2.226, "HSE06": 3.309, "dielectric-dependent hybrid": 3.376, "that hybrid with spin–orbit coupling": 3.371}, "structure_before_relaxing_A": {"symbols": ["O", "O", "O", "O", "O", "O", "O", "O", "O", "O", "O", "O", "Ti", "Ti", "Ti", "Ti", "Sr", "Sr", "Sr", "Sr"], "cell": [[5.643, 0.0, 0.0], [0.0, 5.643, 0.0], [0.0, 0.0, 7.712735]], "positions": [[1.269675, 1.551825, -0.192821], [4.091175, 1.269675, 0.192821], [1.551825, 4.373325, -0.192821], [4.373325, 4.091175, 0.192821], [0.282146, 0.0, 1.928184], [2.539354, 2.8215, 1.928184], [1.269675, 1.551825, 4.049189], [4.091175, 1.269675, 3.663546], [1.551825, 4.373325, 4.049189], [4.373325, 4.091175, 3.663546], [-0.282146, 0.0, 5.784551], [3.103646, 2.8215, 5.784551], [0.0, 0.0, 0.0], [2.8215, 2.8215, 0.0], [0.0, 0.0, 3.856367], [2.8215, 2.8215, 3.856367], [2.8215, 0.0, 1.928184], [0.0, 2.8215, 1.928184], [2.8215, 0.0, 5.784551], [0.0, 2.8215, 5.784551]]}, "structure_after_relaxing_A": {"symbols": ["O", "O", "O", "O", "O", "O", "O", "O", "O", "O", "O", "O", "Ti", "Ti", "Ti", "Ti", "Sr", "Sr", "Sr", "Sr"], "cell": [[5.643, 0.0, 0.0], [0.0, 5.643, 0.0], [0.0, 0.0, 7.70737]], "positions": [[1.410666, 1.41084, 7.608095], [4.232166, 1.41066, 0.099275], [1.410834, 4.23234, 7.608095], [4.232334, 4.23216, 0.099275], [0.146539, 3e-05, 1.926843], [2.674961, 2.82153, 1.926843], [1.410666, 1.41084, 3.95296], [4.232166, 1.41066, 3.75441], [1.410834, 4.23234, 3.95296], [4.232334, 4.23216, 3.75441], [5.496461, -3e-05, 5.780528], [2.968039, 2.82147, 5.780528], [0.0, 0.0, 0.0], [2.8215, 2.8215, 0.0], [0.0, -0.0, 3.853685], [2.8215, 2.8215, 3.853685], [2.817383, -4.8e-05, 1.926843], [0.004117, 2.821452, 1.926843], [2.825617, 4.8e-05, 5.780528], [-0.004117, 2.821548, 5.780528]]}}, {"material": "Ba₀.₅Sr₀.₅TiO₃", "is_an_ordered_model_of_an_alloy": true, "strains_along_the_cell_vectors_in_the_plane_percent": [1.02, 1.02], "principal_strains_in_the_plane_percent": [1.02, 1.02], "strain_along_the_growth_percent": -0.69, "mean_bonds_A": {"Ti–O": 1.984}, "mean_B_O_B_angles_degrees": {"in the plane": 178.2, "across the plane": 179.9}, "electronic_permittivity_r2scan": 5.87, "share_of_exact_exchange": 0.17, "orbitals_of_the_edges_r2scan": {"valence": {"O 2p": 1.0}, "conduction": {"Ti 3d": 0.999}}, "gap_eV": {"r²SCAN": 2.15, "HSE06": 3.214, "dielectric-dependent hybrid": 3.233, "that hybrid with spin–orbit coupling": 3.223}, "structure_before_relaxing_A": {"symbols": ["O", "O", "O", "O", "O", "O", "O", "O", "O", "O", "O", "O", "Ti", "Ti", "Ti", "Ti", "Ba", "Sr", "Ba", "Sr"], "cell": [[5.643, 0.0, 0.0], [0.0, 5.643, 0.0], [0.0, 0.0, 7.852024]], "positions": [[1.269675, 1.551825, -0.196296], [4.091175, 1.269675, 0.196296], [1.551825, 4.373325, -0.196296], [4.373325, 4.091175, 0.196296], [0.282157, 0.0, 1.963006], [2.539343, 2.8215, 1.963006], [1.269675, 1.551825, 4.122308], [4.091175, 1.269675, 3.729716], [1.551825, 4.373325, 4.122308], [4.373325, 4.091175, 3.729716], [-0.282157, 0.0, 5.889018], [3.103657, 2.8215, 5.889018], [0.0, 0.0, 0.0], [2.8215, 2.8215, 0.0], [0.0, 0.0, 3.926012], [2.8215, 2.8215, 3.926012], [2.8215, 0.0, 1.963006], [0.0, 2.8215, 1.963006], [2.8215, 0.0, 5.889018], [0.0, 2.8215, 5.889018]]}, "structure_after_relaxing_A": {"symbols": ["O", "O", "O", "O", "O", "O", "O", "O", "O", "O", "O", "O", "Ti", "Ti", "Ti", "Ti", "Ba", "Sr", "Ba", "Sr"], "cell": [[5.643, 0.0, 0.0], [0.0, 5.643, 0.0], [0.0, 0.0, 7.845337]], "positions": [[1.388763, 1.432726, 7.844146], [4.25483, 1.433315, 0.00172], [1.38817, 4.209685, 7.843617], [4.254237, 4.210274, 0.001192], [0.002013, -8.6e-05, 1.961334], [2.818902, 2.821906, 1.961334], [1.388763, 1.432726, 3.92386], [4.25483, 1.433315, 3.920949], [1.38817, 4.209685, 3.924389], [4.254237, 4.210274, 3.921477], [5.640987, 8.6e-05, 5.884003], [2.824098, 2.821094, 5.884003], [0.0, 0.0, 0.0], [2.8215, 2.8215, 0.0], [0.0, 0.0, 3.922669], [2.8215, 2.8215, 3.922669], [2.821608, -0.00012, 1.961334], [0.000484, 2.821853, 1.961334], [2.821392, 0.00012, 5.884003], [-0.000484, 2.821147, 5.884003]]}}], "superlattice": {"thicknesses_A": {"Ba₀.₅Sr₀.₅TiO₃": 21.6, "SrTiO₃": 25.0}, "atoms_held": [1, 3, 6, 8, 11, 14, 17, 20, 23, 26, 29, 31, 34, 36, 39, 42, 45, 48, 51, 53, 56, 59, 63, 66, 70, 73, 76, 79, 82, 85, 89, 92, 95, 98, 102, 105, 108, 111, 115, 118], "structure_before_relaxing_A": {"symbols": ["O", "O", "O", "O", "O", "O", "O", "O", "O", "O", "O", "O", "O", "O", "O", "O", "O", "O", "O", "O", "O", "O", "O", "O", "O", "O", "O", "O", "O", "O", "O", "O", "O", "Ti", "Ti", "Ti", "Ti", "Ti", "Ti", "Ti", "Ti", "Ti", "Ti", "Ti", "Ba", "Ba", "Ba", "Sr", "Sr", "Sr", "Ba", "Ba", "Sr", "Sr", "Sr", "O", "O", "O", "O", "O", "O", "O", "O", "O", "O", "O", "O", "O", "O", "O", "O", "O", "O", "O", "O", "O", "O", "O", "O", "O", "O", "O", "O", "O", "O", "O", "O", "O", "O", "O", "O", "O", "O", "O", "Ti", "Ti", "Ti", "Ti", "Ti", "Ti", "Ti", "Ti", "Ti", "Ti", "Ti", "Ti", "Ti", "Sr", "Sr", "Sr", "Sr", "Sr", "Sr", "Sr", "Sr", "Sr", "Sr", "Sr", "Sr", "Sr"], "cell": [[5.643, 0.0, 0.0], [0.0, 5.643, 0.0], [0.0, 0.0, 46.623629]], "positions": [[1.388763, 1.432726, 46.622438], [1.388763, 1.432726, 7.844146], [1.388763, 1.432726, 15.689483], [4.25483, 1.433315, 7.847057], [4.25483, 1.433315, 15.692394], [1.38817, 4.209685, 46.621909], [1.38817, 4.209685, 7.843617], [1.38817, 4.209685, 15.688954], [4.254237, 4.210274, 7.846529], [4.254237, 4.210274, 15.691866], [0.002013, 5.642914, 1.961334], [0.002013, 5.642914, 9.806671], [0.002013, 5.642914, 17.652008], [2.818902, 2.821906, 1.961334], [2.818902, 2.821906, 9.806671], [2.818902, 2.821906, 17.652008], [1.388763, 1.432726, 3.92386], [1.388763, 1.432726, 11.769197], [1.388763, 1.432726, 19.614534], [4.25483, 1.433315, 3.920949], [4.25483, 1.433315, 11.766286], [4.25483, 1.433315, 19.611623], [1.38817, 4.209685, 3.924389], [1.38817, 4.209685, 11.769726], [1.38817, 4.209685, 19.615063], [4.254237, 4.210274, 3.921477], [4.254237, 4.210274, 11.766814], [4.254237, 4.210274, 19.612151], [5.640987, 8.6e-05, 5.884003], [5.640987, 8.6e-05, 13.72934], [2.824098, 2.821094, 5.884003], [2.824098, 2.821094, 13.72934], [2.824098, 2.821094, 21.574677], [-0.0, -0.0, -0.0], [-0.0, -0.0, 7.845337], [-0.0, -0.0, 15.690674], [2.8215, 2.8215, 7.845337], [2.8215, 2.8215, 15.690674], [-0.0, -0.0, 3.922669], [-0.0, -0.0, 11.768006], [-0.0, -0.0, 19.613343], [2.8215, 2.8215, 3.922669], [2.8215, 2.8215, 11.768006], [2.8215, 2.8215, 19.613343], [2.821608, 5.64288, 1.961334], [2.821608, 5.64288, 9.806671], [2.821608, 5.64288, 17.652008], [0.000484, 2.821853, 1.961334], [0.000484, 2.821853, 9.806671], [0.000484, 2.821853, 17.652008], [2.821392, 0.00012, 5.884003], [2.821392, 0.00012, 13.72934], [5.642516, 2.821147, 5.884003], [5.642516, 2.821147, 13.72934], [5.642516, 2.821147, 21.574677], [1.410666, 1.41084, 23.402244], [1.410666, 1.41084, 31.109614], [1.410666, 1.41084, 38.816984], [4.232166, 1.41066, 23.600794], [4.232166, 1.41066, 31.308164], [4.232166, 1.41066, 39.015534], [4.232166, 1.41066, 0.099275], [1.410834, 4.23234, 23.402244], [1.410834, 4.23234, 31.109614], [1.410834, 4.23234, 38.816984], [4.232334, 4.23216, 23.600794], [4.232334, 4.23216, 31.308164], [4.232334, 4.23216, 39.015534], [4.232334, 4.23216, 0.099275], [0.146539, 3e-05, 25.428362], [0.146539, 3e-05, 33.135732], [0.146539, 3e-05, 40.843102], [2.674961, 2.82153, 25.428362], [2.674961, 2.82153, 33.135732], [2.674961, 2.82153, 40.843102], [1.410666, 1.41084, 27.454479], [1.410666, 1.41084, 35.161849], [1.410666, 1.41084, 42.869219], [4.232166, 1.41066, 27.255929], [4.232166, 1.41066, 34.963299], [4.232166, 1.41066, 42.670669], [1.410834, 4.23234, 27.454479], [1.410834, 4.23234, 35.161849], [1.410834, 4.23234, 42.869219], [4.232334, 4.23216, 27.255929], [4.232334, 4.23216, 34.963299], [4.232334, 4.23216, 42.670669], [5.496461, 5.64297, 21.574677], [5.496461, 5.64297, 29.282047], [5.496461, 5.64297, 36.989417], [5.496461, 5.64297, 44.696787], [2.968039, 2.82147, 29.282047], [2.968039, 2.82147, 36.989417], [2.968039, 2.82147, 44.696787], [-0.0, -0.0, 23.501519], [-0.0, -0.0, 31.208889], [-0.0, -0.0, 38.916259], [2.8215, 2.8215, 23.501519], [2.8215, 2.8215, 31.208889], [2.8215, 2.8215, 38.916259], [2.8215, 2.8215, -0.0], [-0.0, -0.0, 27.355204], [-0.0, -0.0, 35.062574], [-0.0, -0.0, 42.769944], [2.8215, 2.8215, 27.355204], [2.8215, 2.8215, 35.062574], [2.8215, 2.8215, 42.769944], [2.817383, 5.642952, 25.428362], [2.817383, 5.642952, 33.135732], [2.817383, 5.642952, 40.843102], [0.004117, 2.821452, 25.428362], [0.004117, 2.821452, 33.135732], [0.004117, 2.821452, 40.843102], [2.825617, 4.8e-05, 21.574677], [2.825617, 4.8e-05, 29.282047], [2.825617, 4.8e-05, 36.989417], [2.825617, 4.8e-05, 44.696787], [5.638883, 2.821548, 29.282047], [5.638883, 2.821548, 36.989417], [5.638883, 2.821548, 44.696787]]}, "structure_after_relaxing_A": {"symbols": ["O", "O", "O", "O", "O", "O", "O", "O", "O", "O", "O", "O", "O", "O", "O", "O", "O", "O", "O", "O", "O", "O", "O", "O", "O", "O", "O", "O", "O", "O", "O", "O", "O", "Ti", "Ti", "Ti", "Ti", "Ti", "Ti", "Ti", "Ti", "Ti", "Ti", "Ti", "Ba", "Ba", "Ba", "Sr", "Sr", "Sr", "Ba", "Ba", "Sr", "Sr", "Sr", "O", "O", "O", "O", "O", "O", "O", "O", "O", "O", "O", "O", "O", "O", "O", "O", "O", "O", "O", "O", "O", "O", "O", "O", "O", "O", "O", "O", "O", "O", "O", "O", "O", "O", "O", "O", "O", "O", "O", "Ti", "Ti", "Ti", "Ti", "Ti", "Ti", "Ti", "Ti", "Ti", "Ti", "Ti", "Ti", "Ti", "Sr", "Sr", "Sr", "Sr", "Sr", "Sr", "Sr", "Sr", "Sr", "Sr", "Sr", "Sr", "Sr"], "cell": [[5.643, 0.0, 0.0], [0.0, 5.643, 0.0], [0.0, 0.0, 46.623629]], "positions": [[1.362223, 1.400338, 46.580229], [1.388763, 1.432726, 7.844146], [1.339922, 1.416868, 15.692312], [4.25483, 1.433315, 7.847057], [4.209888, 1.449015, 15.708231], [1.36163, 4.242073, 46.5797], [1.38817, 4.209685, 7.843617], [1.339329, 4.225543, 15.691783], [4.254237, 4.210274, 7.846529], [4.209295, 4.194574, 15.707703], [-0.007601, 5.642914, 1.960851], [0.002013, 5.642914, 9.806671], [-0.010542, 5.642914, 17.664721], [2.741532, 2.821906, 1.964557], [2.818902, 2.821906, 9.806671], [2.746055, 2.821906, 17.661977], [1.341919, 1.414342, 3.931656], [1.388763, 1.432726, 11.769197], [1.35878, 1.401048, 19.669418], [4.212711, 1.450631, 3.913113], [4.25483, 1.433315, 11.766286], [4.205002, 1.440238, 19.624736], [1.341326, 4.228069, 3.932185], [1.38817, 4.209685, 11.769726], [1.358187, 4.241363, 19.669947], [4.212118, 4.192958, 3.913641], [4.254237, 4.210274, 11.766814], [4.204409, 4.203351, 19.625264], [5.623552, 8.6e-05, 5.889506], [5.640987, 8.6e-05, 13.72934], [2.797985, 2.821094, 5.884951], [2.824098, 2.821094, 13.72934], [2.810152, 2.821094, 21.560407], [0.118951, 0.0, -0.004023], [0.0, 0.0, 7.845337], [0.103594, 0.0, 15.701047], [2.8215, 2.8215, 7.845337], [2.933161, 2.8215, 15.702011], [0.110626, 0.0, 3.922103], [0.0, 0.0, 11.768006], [0.116745, 0.0, 19.635447], [2.942273, 2.8215, 3.921373], [2.8215, 2.8215, 11.768006], [2.953844, 2.8215, 19.631319], [2.87022, 5.64288, 1.95931], [2.821608, 5.64288, 9.806671], [2.867373, 5.64288, 17.668166], [0.097118, 2.821853, 1.976949], [0.000484, 2.821853, 9.806671], [0.093269, 2.821853, 17.651278], [2.843793, 0.00012, 5.893398], [2.821392, 0.00012, 13.72934], [5.688248, 2.821147, 5.903655], [5.642516, 2.821147, 13.72934], [5.741662, 2.821147, 21.547898], [1.370391, 1.393631, 23.439236], [1.410666, 1.41084, 31.109614], [1.371049, 1.397794, 38.83132], [4.18869, 1.426421, 23.54201], [4.232166, 1.41066, 31.308164], [4.19369, 1.425393, 39.005053], [4.208, 1.440814, 0.00981], [1.370559, 4.249549, 23.439236], [1.410834, 4.23234, 31.109614], [1.371217, 4.245386, 38.83132], [4.188858, 4.216399, 23.54201], [4.232334, 4.23216, 31.308164], [4.193858, 4.217427, 39.005053], [4.208168, 4.202006, 0.00981], [0.033063, 3e-05, 25.422001], [0.146539, 3e-05, 33.135732], [0.04668, 3e-05, 40.84294], [2.671681, 2.82153, 25.417918], [2.674961, 2.82153, 33.135732], [2.663438, 2.82153, 40.846937], [1.369457, 1.395731, 27.429662], [1.410666, 1.41084, 35.161849], [1.372624, 1.39342, 42.829117], [4.192109, 1.426396, 27.27131], [4.232166, 1.41066, 34.963299], [4.190854, 1.426657, 42.712381], [1.369625, 4.247449, 27.429662], [1.410834, 4.23234, 35.161849], [1.372792, 4.24976, 42.829117], [4.192277, 4.216424, 27.27131], [4.232334, 4.23216, 34.963299], [4.191022, 4.216163, 42.712381], [5.526495, 5.64297, 21.55837], [5.482991, 5.64297, 29.280636], [5.496461, 5.64297, 36.989417], [5.518504, 5.64297, 44.699653], [2.925341, 2.82147, 29.281402], [2.968039, 2.82147, 36.989417], [2.819529, 2.82147, 44.697071], [0.132072, 0.0, 23.485397], [0.0, 0.0, 31.208889], [0.112917, 0.0, 38.912432], [2.944635, 2.8215, 23.49542], [2.8215, 2.8215, 31.208889], [2.941243, 2.8215, 38.928909], [2.956575, 2.8215, 0.0013], [0.120239, 0.0, 27.356377], [0.0, 0.0, 35.062574], [0.133812, 0.0, 42.778311], [2.948505, 2.8215, 27.340366], [2.8215, 2.8215, 35.062574], [2.945591, 2.8215, 42.766487], [2.916632, 5.642952, 25.419782], [2.817383, 5.642952, 33.135732], [2.913667, 5.642952, 40.846511], [0.09145, 2.821452, 25.42243], [0.004117, 2.821452, 33.135732], [0.088966, 2.821452, 40.844463], [2.917395, 4.8e-05, 21.570589], [2.866243, 4.8e-05, 29.288958], [2.825617, 4.8e-05, 36.989417], [2.918612, 4.8e-05, 44.688365], [5.682882, 2.821548, 29.292573], [5.638883, 2.821548, 36.989417], [5.741856, 2.821548, 44.711421]]}}, "run_times": ["r²SCAN relaxation of a strained layer in the DFT code, 4 runs (20 atoms): 22 to 55 s each on 16 vCPUs (AMD EPYC).", "r²SCAN bands and permittivity of a strained layer in the DFT code, 2 runs (20 atoms): 62 to 64 s each on 16 vCPUs (AMD EPYC).", "r²SCAN, HSE06, dielectric-dependent hybrid and spin–orbit levels of a strained layer in the DFT code, 2 runs (20 atoms): 100 to 167 s each on 16 vCPUs (AMD EPYC, Intel Xeon).", "r²SCAN relaxation of the superlattice (120 atoms): 733 s on 16 vCPUs (Intel Xeon)."]}